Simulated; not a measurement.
{"formula": "Tl2Se", "space_group": "P-3m1", "property": "electric field gradients and quadrupole couplings", "method": {"name": "r²SCAN+rVV10", "program": "dft", "known_error": "In our tests on 74 crystals, 83 quadrupole couplings of various elements lay typically 10% from the measured ones, and within 25% four times in five, though small ones can be far off."}, "notes": ["The gradients are for atoms at rest. Vzz is the tensor's principal value of largest size.", "Spin–orbit coupling is left out, which can move the gradients at and beside Tl. In our tests it moved some heavy elements' by next to nothing, and Bi's in Bi₂Se₃ by over half.", "We haven't compared a gradient at Tl with measurement, so the known error doesn't cover it."], "caution": "Some of these results are doubtful; see the notes after them.", "values": {"sites": {"Tl": {"Vzz_1e21_V_per_m2": -2.8, "asymmetry": 0.0}, "Se": {"Vzz_1e21_V_per_m2": -7.83, "asymmetry": 0.0, "Vzz_axis": "along c"}}}, "structure": {"cell": {"a": 4.455, "c": 5.495}, "sites": [["Tl", "2d", "1/3", "2/3", 0.2925], ["Se", "1a", 0, 0, 0]], "relaxed_in": "r²SCAN+rVV10", "starting_structure": "a calculated one, made by putting other elements into a structure from the Materials Project or the Crystallography Open Database and relaxing it with the learned potential PET-OMat"}, "ground_state": {"method": "r²SCAN+rVV10", "program": "dft", "energy_above_hull_meV_per_atom": 15, "magnetic_order": "none"}, "notes_on_the_results": {"notes": ["By Löwdin's projections, Se's p orbital along the axis of Vzz holds 1.56 electrons, and the two across it 1.47 each on average. These counts move charge from anions to cations, so they compare only between sites with like neighbours, and to about 0.03 electron. In our tests an imbalance of under 0.2 electron followed the gradient poorly.", "At Tl, a coarser mesh of k-points may change the gradient by up to a quarter, or by 0.04 × 10²¹ V/m² where it is small.", "The remaining notes are on the crystal's structure and ground state.", "The crystal's strongest bonds, judged by their lengths, formed layers before its relaxation, and now form a three-dimensional network.", "The crystal lies 15 meV per atom above another structure of this formula, one built by analogy with a form of Tl₂S, in space group P31m."]}, "run_times": {"this_property": ["r²SCAN+rVV10 single point with electric field gradients (3 atoms, 12,348 k-points): 28 s on 16 vCPUs (Intel Xeon).", "r²SCAN+rVV10 single point with electric field gradients (3 atoms, 3,888 k-points): 37 s on 4 vCPUs (Intel Xeon).", "r²SCAN+rVV10 single point (3 atoms, 2,304 k-points): 57 s on 4 vCPUs (Intel Xeon).", "Together these used 14 vCPU-minutes."]}}